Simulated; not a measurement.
{"formula": "BaPtSb", "space_group": "I4_1md", "property": "relaxed structure and formation energy", "method": {"name": "r²SCAN+rVV10", "program": "our DFT code"}, "notes": ["A learned potential took the relaxation's first steps, and DFT finished it. No distortion of lower symmetry was looked for, except any that an order of spins or orbitals brings, so the crystal may be unstable against one.", "The values with spin–orbit coupling rest on a further run, with no atom moved. All the others leave it out. In our tests on six compounds, our DFT code and VASP differed by 0.01 eV per atom on average in the coupling's effect on the formation energy.", "The hull is built from a list of measured and predicted phases of these elements, in the same method. Most of those were relaxed by a learned potential and then loosely by DFT, which in a few left the potential's cell as it was.", "In our tests the cohesive energies of 22 transition metals missed by 0.4 eV per atom on average, and a compound carries its elements' errors in proportion.", "The states at the Fermi level are averaged over about 0.1 eV.", "The formation energy is relative to bcc Ba, fcc Pt and rhombohedral Sb."], "structure": {"cell": {"a": 4.659, "c": 15.854}, "sites": [["Ba", "4a", 0, 0, 0], ["Pt", "4a", 0, 0, 0.414], ["Sb", "4a", 0, 0, 0.5814]], "relaxed_in": "r²SCAN+rVV10", "before_relaxation": {"source": "a calculated one from the Alexandria database", "space_group": "I4_1md", "cell": {"a": 4.719, "c": 16.019}, "sites": [["Ba", "4a", 0, 0, 0], ["Pt", "4a", 0, 0, 0.4144], ["Sb", "4a", 0, 0, 0.5818]]}}, "values": {"formation_energy_eV_per_atom": -1.072, "energy_above_hull_meV_per_atom": 0, "cohesive_energy_eV_per_atom": 4.79, "band_gap_eV": 0.0, "states_at_fermi_level_per_eV_per_atom": 0.49, "unenhanced_sommerfeld_coefficient_mJ_per_K2_per_mol_of_atoms": 1.16, "density_g_per_cm3": 8.77, "volume_Å3_per_atom": 28.68, "magnetic_order": "none", "formation_energy_with_spin_orbit_eV_per_atom": -1.043, "band_gap_with_spin_orbit_eV": 0.0, "states_at_fermi_level_with_spin_orbit_per_eV_per_atom": 0.5, "dimensions_of_bonding": 3, "is_polar": true, "nearest_neighbours_Å": {"Pt–Sb": 2.65, "Ba–Pt": 3.49}, "neighbours": {"Ba": "6 Pt (2 at 3.49 and 4 at 3.57 Å) and 6 Sb (4 at 3.54 and 2 at 3.55 Å)", "Pt": "3 Sb (1 at 2.65 and 2 at 2.67 Å) and 6 Ba (2 at 3.49 and 4 at 3.57 Å)", "Sb": "3 Pt (1 at 2.65 and 2 at 2.67 Å) and 6 Ba (4 at 3.54 and 2 at 3.55 Å)"}, "lowest_mixture_of_other_formulas": [{"formula": "Ba3Pt2Sb3", "space_group": "Cmcm", "share_of_atoms": 0.667, "formation_energy_eV_per_atom": -1.087, "structure_is_from": "Alexandria"}, {"formula": "BaPt2Sb2", "space_group": "C2/m", "share_of_atoms": 0.208, "formation_energy_eV_per_atom": -0.894, "structure_is_from": "our own calculations"}, {"formula": "BaPt2", "space_group": "Fd-3m", "share_of_atoms": 0.125, "formation_energy_eV_per_atom": -0.863, "structure_is_from": "the Materials Project"}], "energy_above_that_mixture_meV_per_atom": -53}, "measured": ["Measured on BaSbPt (P-6m2): Sommerfeld coefficient 2.29 mJ/(K² mol of atoms) (by heat capacity, on single crystals).", "Measured on BaSbPt (P-6m2): band gap 0 eV (a metal, no gap)."], "notes_on_the_results": {"notes": ["Another structure of this formula, one from the Materials Project in space group P-6m2, lies 1 meV per atom above the crystal, which counts as a tie, and its volume is about 3% larger.", "No lower state came from starting with parallel or opposed spins."], "on_the_method": {"known_error": "On compounds with a large volume per atom in our tests, it missed measured formation enthalpies by 0.06 eV per atom and volumes by 1.7% on average. Its competing phases and elements may have used any of our builds. Put on one zero, their energies agreed within 0.13 meV per atom in nine of ten, but about one magnetic run in fifty ended in another state."}}, "run_times": {"relaxation_and_ground_state": ["The learned potential PET-MAD, first guess at the structure, which DFT may not use (6 atoms): 10 s on 4 vCPUs (AMD EPYC).", "Our DFT code, r²SCAN+rVV10 single point, 8 runs (6 atoms): from 9 s (256 k-points, light settings) to 20 s (243 k-points, spin-polarised, light settings) on 4 vCPUs (AMD EPYC), summing to 1.9 min.", "Our DFT code, r²SCAN+rVV10 single point, 2 runs (spin-polarised, light settings): 17 s (12 atoms, 128 k-points) and 29 s (24 atoms, 64 k-points) on 16 vCPUs (AMD EPYC).", "Our DFT code, r²SCAN+rVV10 relaxation (6 atoms, 243 k-points, 4 steps): 16 s on 4 vCPUs (AMD EPYC).", "Our DFT code, r²SCAN+rVV10 single point with band energies (6 atoms, 243 k-points, bands at 128 k-points): 9 s on 16 vCPUs (AMD EPYC).", "Our DFT code, r²SCAN+rVV10 single point with density of states (6 atoms, 147 k-points, 1,176-point k-mesh for the density of states): 22 s on 4 vCPUs (AMD EPYC).", "Our DFT code, r²SCAN+rVV10+SOC single point with density of states (6 atoms, 147 k-points, 1,176-point k-mesh for the density of states): 23 s on 16 vCPUs (AMD EPYC).", "Together these used 32 vCPU-minutes."]}}